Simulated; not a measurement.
{"formula": "C18H28MnN6O2S2", "space_group": "P-1", "property": "refractive index and optical absorption", "method": {"name": "r²SCAN+rVV10 by independent particles, moved to HSE06's gap, without excitons, local fields, phonons or spin–orbit coupling", "program": "dft", "known_error": "We have no test on magnets, and in our tests on 54 other crystals with direct gaps over 1.2 eV, it missed the refractive index measured below the gap by 3% on average."}, "notes": ["In a magnet one shift for all transitions is crude, and those within an ion's own shell, which colour many such crystals, are missing.", "The onsets share the error of HSE06's gap. In our tests on eight chalcogenides of divalent manganese, HSE06 missed the measured gap by 0.3 eV on average, and was about 1 eV too narrow in the one oxide.", "Coordinates of k are in the reciprocal axes of the conventional cell.", "The remaining notes are on the crystal's structure and ground state.", "Without a U, the gap in r²SCAN+rVV10 of a compound with moments on an open d shell can be several times too narrow.", "r²SCAN+rVV10 can choose the wrong magnetic order, or give one to a crystal that really has none."], "caution": "Some of these results are doubtful; see the notes after them.", "values": {"refractive_index_at_long_wavelengths": 1.7, "electronic_permittivity": 2.91, "refractive_index_at_589_nm": 1.74, "refractive_index_at_589_nm_by_polarisation": {"at 39° from a": 1.62, "at 8° from c": 1.78, "at 29° from b": 1.81}, "birefringence_at_long_wavelengths": 0.168, "birefringence_at_589_nm": 0.189, "abbe_number": 30, "onset_of_direct_absorption_at_1_per_μm_eV": 5.1, "onset_above_band_gap_eV": 1.14, "onset_of_direct_absorption_at_10_per_μm_eV": 5.15, "direct_absorption_at_589_nm_per_μm": 0, "efficiency_of_an_ideal_solar_cell_0.5_μm_thick_by_direct_absorption_percent": 0.0}, "structure": {"cell": {"a": 6.968, "b": 8.24, "c": 10.097, "alpha": 75.68, "beta": 84.12, "gamma": 77.88}, "sites": [["N", "2i", 0.0862, 0.2135, 0.8402], ["N", "2i", 0.1334, 0.0751, 0.1519], ["N", "2i", 0.2279, 0.63, 0.5422], ["H", "2i", -0.0031, 0.3803, 0.9659], ["H", "2i", 0.0059, 0.8437, 0.5587], ["H", "2i", 0.0694, 0.6335, 0.7984], ["H", "2i", 0.1812, 0.0724, 0.695], ["H", "2i", 0.18, 0.5748, 0.3555], ["H", "2i", 0.2391, 0.8881, 0.4859], ["H", "2i", 0.274, 0.3048, 0.5164], ["H", "2i", 0.2063, 0.8065, 0.6637], ["H", "2i", 0.3238, 0.7323, 0.3439], ["H", "2i", 0.3516, 0.6343, 0.1313], ["H", "2i", 0.3584, 0.8507, 0.8697], ["H", "2i", 0.4256, 0.5137, 0.4048], ["H", "2i", 0.4797, 0.807, 0.1044], ["H", "2i", 0.4528, 0.3487, 0.9957], ["Mn", "1a", 0, 0, 0], ["C", "2i", 0.0593, 0.3701, 0.8647], ["C", "2i", 0.1018, 0.5117, 0.7705], ["C", "2i", 0.1628, 0.1981, 0.7153], ["C", "2i", 0.1655, 0.8013, 0.5637], ["C", "2i", 0.183, 0.4953, 0.639], ["C", "2i", 0.2147, 0.33, 0.6143], ["C", "2i", 0.2507, 0.1067, 0.2128], ["C", "2i", 0.2924, 0.611, 0.4044], ["C", "2i", 0.4243, 0.7233, 0.0548], ["O", "2i", 0.2836, 0.8198, 0.9568], ["S", "2i", 0.4088, 0.15, 0.3004]], "relaxed_in": "r²SCAN+rVV10", "starting_structure": "a measured one from the Crystallography Open Database"}, "ground_state": {"method": "r²SCAN+rVV10", "program": "dft", "energy_above_hull_meV_per_atom": 181, "magnetic_order": "ferromagnetic", "kind_of_order_is_decided_in_this_method": false}, "notes_on_the_results": {"notes": ["Every transition is moved up by 1.62 eV, which makes the least direct gap 4.17 eV, as in HSE06. The band gap in HSE06 is 3.96 eV, and without a phonon or the flip of a spin nothing is absorbed between the two.", "The transition across r²SCAN+rVV10's least direct gap, at a point near k = (0.5, 0.07, 0.32), is weak: its Kane energy 2|p|²/m is 0.01 eV, as a mean over polarisations. The first transition at that point whose mean Kane energy is 1 eV or more lies 1.07 eV higher.", "Direct absorption that is under 1 per μm, but can still matter in a thick piece, begins at the least direct gap of 4.17 eV.", "Some polarisation reaches 1 per μm at 4.19 eV, but from 4.28 to 4.99 eV none does, and only at 5.20 eV do they all. The first polarisation lies at 30° from a and the last at 44° from a, 71° apart. In between, the strongest absorption falls back to 0.00 per μm, at 4.72 eV.", "Up to 11 eV, the mean ε₂, smoothed by 0.1 eV, has peaks of 3.0 at 5.6 eV, 1.7 at 6.5 eV, 4.8 at 7.2 eV and 1.7 at 8.3 eV.", "A weaker band lies below the main absorption, and the onset at 1 per μm may be either's.", "The remaining notes are on the crystal's structure and ground state.", "Its volume ends 6% smaller than in the measured structure from which it began. The calculation leaves out thermal and zero-point expansion.", "The magnetic order is undecided, since the lowest states are too close to rank with confidence."]}, "run_times": {"this_property": ["HSE06 single point with band energies (57 atoms, 18 k-points, bands at 9 k-points, spin-polarised): 49 s on 32 vCPUs (AMD EPYC).", "r²SCAN+rVV10 single point with independent-particle optics (57 atoms, 90 k-points, 227 bands, k·p interpolation between the k-points, spin-polarised): 4.2 min on 16 vCPUs (Intel Xeon).", "r²SCAN+rVV10 single point with independent-particle optics (57 atoms, 90 k-points, 1 k-point for the optics, 84 empty bands, spin-polarised): 3.8 min on 16 vCPUs (Intel Xeon).", "Together these used 2.6 vCPU-hours."]}}